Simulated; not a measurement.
{"formula": "SrCa3Si2", "space_group": "Pmc2_1", "property": "Raman spectrum", "method": {"name": "harmonic modes at Γ, from force constants, Born charges and Raman tensors by perturbation theory in r²SCAN, with Placzek's formula for a powder's areas at 532 nm and 300 K, off resonance", "program": "The DFT code, with our own scripts for the modes, their symmetries and their areas", "known_error": "In our tests on 40 insulators, half of 110 measured Raman lines were met within 1.4%, and nine in ten within 7%."}, "notes": ["Strongest means of largest area. Widths aren't calculated, and a narrow line may stand taller.", "Only a few kinds of bond are examined in naming a mode's motion, so it may also stretch others.", "Stability away from Γ wasn't calculated."], "caution": "Some of these results are doubtful; see the notes after them.", "structure": {"cell": {"a": 4.876, "b": 9.045, "c": 7.881}, "sites": [["Sr", "2a", 0, 0.0704, 0], ["Ca", "2a", 0, 0.3294, 0.3695], ["Ca", "2b", 0.5, 0.1801, 0.6691], ["Ca", "2b", 0.5, 0.4265, 0.043], ["Si", "2a", 0, 0.357, 0.7565], ["Si", "2b", 0.5, 0.1485, 0.28]], "relaxed_in": "r²SCAN", "starting_structure": "a calculated one from the Alexandria database"}, "values": {"lines_allowed_by_symmetry": 33, "strongest_line_cm-1": null, "strongest_line_percent_of_area": null, "strongest_line_efficiency_1e-9_per_cm_per_sr": null, "total_efficiency_1e-9_per_cm_per_sr": null, "lines": [{"frequency_cm-1": 81, "symmetry": "A1", "area_percent_of_strongest": null, "kinetic_energy_and_motion": "Sr 76%, Ca 19%"}, {"frequency_cm-1": 82, "symmetry": "A2", "area_percent_of_strongest": null, "kinetic_energy_and_motion": "Sr 79%"}, {"frequency_cm-1": 90, "symmetry": "B2", "area_percent_of_strongest": null, "kinetic_energy_and_motion": "Ca 45%, Sr 45%"}, {"frequency_cm-1": 92, "symmetry": "B1", "area_percent_of_strongest": null, "kinetic_energy_and_motion": "Ca 61%, Sr 34%"}, {"frequency_cm-1": 93, "symmetry": "A1", "area_percent_of_strongest": null, "kinetic_energy_and_motion": "Sr 49%, Ca 43%"}, {"frequency_cm-1": 110, "symmetry": "B2", "area_percent_of_strongest": null, "kinetic_energy_and_motion": "Ca 73%, Sr 25%"}, {"frequency_cm-1": 111, "symmetry": "A1", "area_percent_of_strongest": null, "kinetic_energy_and_motion": "Ca 86%"}, {"frequency_cm-1": 111, "symmetry": "A2", "area_percent_of_strongest": null, "kinetic_energy_and_motion": "Ca 55%, Si 27%, Sr 18%"}, {"frequency_cm-1": 124, "symmetry": "A2", "area_percent_of_strongest": null, "kinetic_energy_and_motion": "Ca 84%, Si 16%"}, {"frequency_cm-1": 127, "symmetry": "B1", "area_percent_of_strongest": null, "kinetic_energy_and_motion": "Ca 35%, Si 34%, Sr 31%"}, {"frequency_cm-1": 131, "symmetry": "B2", "area_percent_of_strongest": null, "kinetic_energy_and_motion": "Sr 63%, Ca 26%"}, {"frequency_cm-1": 134, "symmetry": "A1", "area_percent_of_strongest": null, "kinetic_energy_and_motion": "Ca 62%, Si 31%"}, {"frequency_cm-1": 140, "symmetry": "A1", "area_percent_of_strongest": null, "kinetic_energy_and_motion": "Ca 76%, Si 15%"}, {"frequency_cm-1": 146, "symmetry": "A2", "area_percent_of_strongest": null, "kinetic_energy_and_motion": "Ca 52%, Si 46%"}, {"frequency_cm-1": 161, "symmetry": "B2", "area_percent_of_strongest": null, "kinetic_energy_and_motion": "Ca 79%, Si 17%"}, {"frequency_cm-1": 167, "symmetry": "B2", "area_percent_of_strongest": null, "kinetic_energy_and_motion": "Ca 89%"}, {"frequency_cm-1": 173, "symmetry": "B1", "area_percent_of_strongest": null, "kinetic_energy_and_motion": "Ca 52%, Si 48%"}, {"frequency_cm-1": 179, "symmetry": "B2", "area_percent_of_strongest": null, "kinetic_energy_and_motion": "Ca 55%, Si 23%, Sr 23%"}, {"frequency_cm-1": 185, "symmetry": "A1", "area_percent_of_strongest": null, "kinetic_energy_and_motion": "Ca 63%, Si 29%"}, {"frequency_cm-1": 188, "symmetry": "A1", "area_percent_of_strongest": null, "kinetic_energy_and_motion": "Ca 69%, Si 27%"}, {"frequency_cm-1": 194, "symmetry": "A1", "area_percent_of_strongest": null, "kinetic_energy_and_motion": "Si 59%, Ca 41%; stretches Ca–Si"}, {"frequency_cm-1": 198, "symmetry": "B2", "area_percent_of_strongest": null, "kinetic_energy_and_motion": "Si 54%, Ca 42%; stretches Ca–Si"}, {"frequency_cm-1": 200, "symmetry": "A1", "area_percent_of_strongest": null, "kinetic_energy_and_motion": "Si 56%, Ca 42%; stretches Ca–Si"}, {"frequency_cm-1": 207, "symmetry": "B2", "area_percent_of_strongest": null, "kinetic_energy_and_motion": "Ca 56%, Si 44%"}, {"frequency_cm-1": 221, "symmetry": "B2", "area_percent_of_strongest": null, "kinetic_energy_and_motion": "Si 68%, Ca 32%; stretches Ca–Si"}, {"frequency_cm-1": 228, "symmetry": "A2", "area_percent_of_strongest": null, "kinetic_energy_and_motion": "Si 50%, Ca 49%; stretches Ca–Si"}, {"frequency_cm-1": 230, "symmetry": "B1", "area_percent_of_strongest": null, "kinetic_energy_and_motion": "Ca 51%, Si 49%; stretches Ca–Si"}, {"frequency_cm-1": 233, "symmetry": "A2", "area_percent_of_strongest": null, "kinetic_energy_and_motion": "Si 53%, Ca 47%; stretches Ca–Si"}, {"frequency_cm-1": 234, "symmetry": "B1", "area_percent_of_strongest": null, "kinetic_energy_and_motion": "Ca 56%, Si 43%; stretches Ca–Si"}, {"frequency_cm-1": 236, "symmetry": "B2", "area_percent_of_strongest": null, "kinetic_energy_and_motion": "Si 64%, Ca 35%; stretches Ca–Si"}, {"frequency_cm-1": 242, "symmetry": "A1", "area_percent_of_strongest": null, "kinetic_energy_and_motion": "Si 62%, Ca 38%; stretches Ca–Si"}, {"frequency_cm-1": 261, "symmetry": "A1", "area_percent_of_strongest": null, "kinetic_energy_and_motion": "Si 83%, Ca 16%; stretches Ca–Si"}, {"frequency_cm-1": 263, "symmetry": "B2", "area_percent_of_strongest": null, "kinetic_energy_and_motion": "Si 77%, Ca 22%; stretches Ca–Si"}], "optical_modes_by_where_symmetry_allows_them": {"Raman": "6A2", "Raman and infrared": "11A1 + 5B1 + 11B2"}, "mean_electronic_permittivity": 12.37}, "ground_state": {"method": "r²SCAN", "program": "dft", "energy_above_hull_meV_per_atom": 6, "magnetic_order": "none"}, "notes_on_the_results": {"notes": ["In r²SCAN the least direct gap is only 0.65 eV, under our limit of 0.7 eV, below which a response of third order depends strongly on the gap, and may not be converged. So the lines' areas are unsettled, and nothing that rests on them counts as a value.", "By the unsettled areas, the line of largest area, at 242 cm⁻¹ and of symmetry A1, has an efficiency of 3962 × 10⁻⁹ per cm and steradian, and 33% of the area of all the transverse lines. Together, they have 11907 × 10⁻⁹ per cm and steradian.", "In the vibration at 242 cm⁻¹, with the largest move of an atom taken as 0.1 Å, the first-order changes of length include −0.09 to +0.12 Å for Ca–Si (2.97 to 3.55 Å long, and changing most at 3.10) and 0.00 to +0.04 Å for Sr–Si (3.23 to 3.59 Å long, and changing most at 3.36).", "For the three strongest lines by the unsettled areas, the sites with at least 15% of the kinetic energy are: Si2 (55%) and Ca1 (29%) in the A1 line at 242 cm⁻¹; Ca3 (57%) and Ca1 (17%) in the A1 line at 111 cm⁻¹; Sr (49%) and Ca3 (34%) in the A1 line at 93 cm⁻¹. An element's sites are numbered in the structure's order.", "With a least direct gap of only 0.65 eV in r²SCAN, the Raman strengths are rough, and in our test a gap of 1.2 eV gave ZnO the wrong strongest line. They grow fast as a gap narrows, so any error in the gap shows in them, and a laser of 2.33 eV that is near the real gap, or above it, gives other strengths, by resonance.", "Polar modes are given at their transverse frequencies, with only the Raman area that is scattered within about 15 cm⁻¹ of those. Their longitudinal and oblique waves scatter at other frequencies, up to 294 cm⁻¹, and are left out of the lines, the total and the shares.", "The remaining notes are on the crystal's structure and ground state.", "At its size, the gap in r²SCAN is typically 20 to 40% too narrow, by our tests, and can be under half the real one."]}, "run_times": {"this_property": ["r²SCAN DFPT Γ-point phonons, permittivity and Born charges with their ground state (12 atoms, 120 k-points, further k-points of its own for the field's response): 2.4 min on 16 vCPUs (AMD EPYC).", "r²SCAN DFPT Raman tensors and χ⁽²⁾ with their ground state (12 atoms, 45 k-points, 270-point k-mesh for the density and further k-points of its own for the field's response): 14 min on 16 vCPUs (AMD EPYC).", "Together these used 4.3 vCPU-hours."]}}